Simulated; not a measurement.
{"formula": "Mg6Rh5Cu", "space_group": "Immm", "property": "plasma frequency and Fermi velocity", "method": {"name": "r²SCAN", "program": "The DFT code and BoltzTraP2 26.3.1", "known_error": "In our tests on 28 metals, its plasma frequencies missed the measured ones by 13% in the median and were mostly too high, most of all in the magnets Fe and FeSn, at 1.7 and 2.6 times the measured."}, "notes": ["BoltzTraP2 interpolated the bands from 1331 irreducible k-points. The sums over the Fermi surface are at 300 K, without spin–orbit coupling. The plasma frequency is Drude's, unscreened. All electrons are taken to have one mean free path λ, which isn't calculated. Correlations that make electrons heavier are left out."], "values": {"plasma_frequency_eV": 5.02, "rms_fermi_velocity_1e5_m_per_s": 5.87, "resistivity_times_mean_free_path_1e-16_ohm_m2": 12.7, "lowest_plasma_frequency_eV": 4.72, "highest_plasma_frequency_eV": 5.21, "resistivity_times_mean_free_path_along_best_axis_1e-16_ohm_m2": 11.8, "resistivity_times_mean_free_path_along_worst_axis_1e-16_ohm_m2": 13.5}, "structure": {"cell": {"a": 4.346, "b": 6.244, "c": 13.05}, "sites": [["Mg", "4g", 0, 0.2423, 0], ["Mg", "8l", 0, 0.2538, 0.331], ["Rh", "2b", 0, 0.5, 0.5], ["Rh", "4i", 0, 0, 0.1669], ["Rh", "4j", 0.5, 0, 0.3397], ["Cu", "2c", 0.5, 0.5, 0]], "relaxed_in": "r²SCAN", "starting_structure": "a calculated one from the Alexandria database"}, "ground_state": {"method": "r²SCAN", "program": "dft", "energy_above_hull_meV_per_atom": 0, "magnetic_order": "none"}, "notes_on_the_results": {"notes": ["The plasma frequency is 5.21 eV along a, 5.11 along b and 4.72 along c, with a root mean square of 5.02. On their own k-mesh, these sums have 0.41 states per eV and atom at the Fermi level.", "The resistivity times λ is 11.8 × 10⁻¹⁶ Ω m² along a, 12.8 along b and 13.5 along c, with a harmonic mean of 12.7."]}, "run_times": {"this_property": ["r²SCAN single point with band energies, 8 runs (12 atoms, 243 k-points): from 8 s (bands at 77 k-points) to 23 s (bands at 320 k-points) on 16 vCPUs, summing to 2.1 min.", "BoltzTraP2, band interpolation and Boltzmann transport, 4 runs (12 atoms, 7 bands): from 9 s (77 irreducible k-points) to 18 s (1,331 irreducible k-points) on 4 vCPUs (AMD EPYC), summing to 47 s.", "Together these used 37 vCPU-minutes."]}}